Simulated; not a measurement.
{"material": "amorphous Ta₀.₆Ca₀.₄O₁.₉ on GaN", "family": "amorphous insulators on GaN and silicon carbide", "design": {"channel": "GaN", "host": "Ta", "guest": "Ca", "share": 0.4, "nitrogen": 0}, "what": "one periodic stack of amorphous Ta₀.₆Ca₀.₄O₁.₉ and GaN(0001), with two interfaces", "formula": "Ca15Ga120Ta22H18N120O79", "method": "Quenched from the melt with the learned potential PET-MAD, and partly relaxed in r²SCAN with the channel's inner planes held. The barriers use this stack's line-up, HSE06 edges for the channel, and dielectric-dependent PBE0 edges for the vibrating glass. The channel is two mirrored halves, whose backs are capped with hydrogen and face each other across a gap.", "check_against_measurements": {"summary": "Barriers for holes were compared with 18 photoemission values from three groups, mostly of simple oxides on GaN. A change of insulator within one group's values was 0.63 eV off, against 1.03 eV for predicting no change, but among the metal oxides alone it was hardly better than predicting no change. Barriers for electrons failed the same check (1.6 eV off, no better than no change), and oxynitrides, the interface's own dipole and the other properties are unchecked.", "properties": {"barrier for holes": {"bar": "missed, with an error in a change of 0.63 eV, where 0.5 was allowed and predicting no change gives 1.03", "least_change_taken_as_resolved": "0.65 eV"}}, "failed": {"barrier for electrons": "an error in a change of 1.63 eV, against a bar of 0.50 and 1.60 for predicting no change"}}, "known_limit": "Against 12 measured cases on GaN and SiC, ten of this method's conduction edges were within about 0.8 eV, as often high as low. MgO's was about 3 eV too low, and that of an oxide of Al and Ti 1.5 eV too high. So a change in the barrier for electrons between insulators was no better than predicting none.", "caveats": ["By our own rule, a cell is partly crystallised if its cations' strongest Bragg peak is over half a perfect crystal's. Glassy ones have 0.15 to 0.4 of it, and some lie between.", "The hybrid's gaps of these glasses can miss those of real films by about 2 eV either way. Silica's is 9.9 eV against a measured 8.9 (Afanas'ev and Stesmans, 2000), and MgO's barriers on GaN are 2.3 eV for holes and 0.1 for electrons, against a measured 1.2 and 2.8 (Supardan and colleagues, 2019)."], "against_photoemission": "This very pair wasn't compared. In the check's Ta₂O₅ on GaN, the insulator's conduction edge over the channel's valence edge is 0.78 eV above one group's measured value, and the barrier for holes is 0.44 eV above one group's measured value. This design may miss by another amount.", "quench_ps": 13.8, "partly_crystallised": false, "strongest_bragg_peak_of_the_cations": 0.236, "barriers_ev": {"electrons": 1.456, "holes": 1.671}, "r2scan_gap_at_one_k_point_ev": 2.177, "largest_force_left_ev_angstrom": 0.081, "structure_from_learned_potential": {"lattice_angstrom": [[9.567, 5.524, 0.0], [-9.567, 5.524, 0.0], [0.0, 0.0, 47.713]], "sites_fractional": [["Ga", 0.012, 0.5033, 0.5888], ["Ga", 0.1713, 0.8383, 0.5901], ["Ga", 0.0033, 0.0062, 0.5916], ["Ga", 0.1735, 0.3381, 0.5896], ["Ga", 0.3384, 0.6755, 0.5869], ["Ga", 0.3349, 0.1661, 0.5917], ["Ga", 0.5029, 0.5022, 0.5862], ["Ga", 0.6695, 0.8404, 0.5879], ["Ga", 0.5083, 0.0106, 0.5856], ["Ga", 0.6694, 0.3414, 0.5866], ["Ga", 0.8401, 0.6739, 0.5869], ["Ga", 0.8366, 0.1711, 0.5872], ["N", 0.1706, 0.6727, 0.5742], ["N", 0.3364, 0.0035, 0.5749], ["N", 0.1708, 0.1709, 0.576], ["N", 0.3374, 0.5057, 0.5748], ["N", 0.5055, 0.8403, 0.574], ["N", 0.4992, 0.3341, 0.5746], ["N", 0.6708, 0.6717, 0.5746], ["N", 0.8362, 0.0038, 0.5751], ["N", 0.6748, 0.1776, 0.573], ["N", 0.8427, 0.5067, 0.5756], ["N", 0.0051, 0.8408, 0.5755], ["N", 0.0063, 0.3355, 0.5749], ["Ga", 0.1668, 0.668, 0.5338], ["Ga", 0.3328, 0.0005, 0.5342], ["Ga", 0.1673, 0.1671, 0.535], ["Ga", 0.333, 0.5001, 0.5337], ["Ga", 0.5008, 0.834, 0.5333], ["Ga", 0.4986, 0.3319, 0.5338], ["Ga", 0.6673, 0.6675, 0.5335], ["Ga", 0.8346, 0.0005, 0.5341], ["Ga", 0.6681, 0.1681, 0.5329], ["Ga", 0.8352, 0.5009, 0.534], ["Ga", 0.0017, 0.8355, 0.5344], ["Ga", 0.0013, 0.3337, 0.534], ["N", 0.0, 0.5, 0.5202], ["N", 0.1667, 0.8333, 0.5202], ["N", 0.0, 0.0, 0.5202], ["N", 0.1667, 0.3333, 0.5202], ["N", 0.3333, 0.6667, 0.5202], ["N", 0.3333, 0.1667, 0.5202], ["N", 0.5, 0.5, 0.5202], ["N", 0.6667, 0.8333, 0.5202], ["N", 0.5, 0.0, 0.5202], ["N", 0.6667, 0.3333, 0.5202], ["N", 0.8333, 0.6667, 0.5202], ["N", 0.8333, 0.1667, 0.5202], ["Ga", 0.0, 0.5, 0.4792], ["Ga", 0.1667, 0.8333, 0.4792], ["Ga", 0.0, 0.0, 0.4792], ["Ga", 0.1667, 0.3333, 0.4792], ["Ga", 0.3333, 0.6667, 0.4792], ["Ga", 0.3333, 0.1667, 0.4792], ["Ga", 0.5, 0.5, 0.4792], ["Ga", 0.6667, 0.8333, 0.4792], ["Ga", 0.5, 0.0, 0.4792], ["Ga", 0.6667, 0.3333, 0.4792], ["Ga", 0.8333, 0.6667, 0.4792], ["Ga", 0.8333, 0.1667, 0.4792], ["N", 0.1667, 0.6667, 0.4658], ["N", 0.3333, 1.0, 0.4658], ["N", 0.1667, 0.1667, 0.4658], ["N", 0.3333, 0.5, 0.4658], ["N", 0.5, 0.8333, 0.4658], ["N", 0.5, 0.3333, 0.4658], ["N", 0.6667, 0.6667, 0.4658], ["N", 0.8333, 1.0, 0.4658], ["N", 0.6667, 0.1667, 0.4658], ["N", 0.8333, 0.5, 0.4658], ["N", 0.0, 0.8333, 0.4658], ["N", 1.0, 0.3333, 0.4658], ["Ga", 0.1667, 0.6667, 0.4248], ["Ga", 0.3333, 1.0, 0.4248], ["Ga", 0.1667, 0.1667, 0.4248], ["Ga", 0.3333, 0.5, 0.4248], ["Ga", 0.5, 0.8333, 0.4248], ["Ga", 0.5, 0.3333, 0.4248], ["Ga", 0.6667, 0.6667, 0.4248], ["Ga", 0.8333, 1.0, 0.4248], ["Ga", 0.6667, 0.1667, 0.4248], ["Ga", 0.8333, 0.5, 0.4248], ["Ga", 0.0, 0.8333, 0.4248], ["Ga", 1.0, 0.3333, 0.4248], ["N", 0.0, 0.5, 0.4113], ["N", 0.1667, 0.8333, 0.4113], ["N", 0.0, 0.0, 0.4113], ["N", 0.1667, 0.3333, 0.4113], ["N", 0.3333, 0.6667, 0.4113], ["N", 0.3333, 0.1667, 0.4113], ["N", 0.5, 0.5, 0.4113], ["N", 0.6667, 0.8333, 0.4113], ["N", 0.5, 0.0, 0.4113], ["N", 0.6667, 0.3333, 0.4113], ["N", 0.8333, 0.6667, 0.4113], ["N", 0.8333, 0.1667, 0.4113], ["Ga", 0.0, 0.5, 0.3703], ["Ga", 0.1667, 0.8333, 0.3703], ["Ga", 0.0, 0.0, 0.3703], ["Ga", 0.1667, 0.3333, 0.3703], ["Ga", 0.3333, 0.6667, 0.3703], ["Ga", 0.3333, 0.1667, 0.3703], ["Ga", 0.5, 0.5, 0.3703], ["Ga", 0.6667, 0.8333, 0.3703], ["Ga", 0.5, 0.0, 0.3703], ["Ga", 0.6667, 0.3333, 0.3703], ["Ga", 0.8333, 0.6667, 0.3703], ["Ga", 0.8333, 0.1667, 0.3703], ["N", 0.1667, 0.6667, 0.3569], ["N", 0.3333, 1.0, 0.3569], ["N", 0.1667, 0.1667, 0.3569], ["N", 0.3333, 0.5, 0.3569], ["N", 0.5, 0.8333, 0.3569], ["N", 0.5, 0.3333, 0.3569], ["N", 0.6667, 0.6667, 0.3569], ["N", 0.8333, 1.0, 0.3569], ["N", 0.6667, 0.1667, 0.3569], ["N", 0.8333, 0.5, 0.3569], ["N", 0.0, 0.8333, 0.3569], ["N", 1.0, 0.3333, 0.3569], ["H", 0.3333, 1.0, 0.3355], ["H", 0.1667, 0.1667, 0.3355], ["H", 0.3333, 0.5, 0.3355], ["H", 0.5, 0.8333, 0.3355], ["H", 0.6667, 0.6667, 0.3355], ["H", 0.6667, 0.1667, 0.3355], ["H", 0.8333, 0.5, 0.3355], ["H", 0.0, 0.8333, 0.3355], ["H", 1.0, 0.3333, 0.3355], ["Ga", 0.0018, 0.5004, 0.9974], ["Ga", 0.1626, 0.8338, 0.9997], ["Ga", 0.9965, 0.9979, 0.0019], ["Ga", 0.1656, 0.332, 0.9997], ["Ga", 0.3301, 0.6614, 0.0], ["Ga", 0.3321, 0.1637, 0.0003], ["Ga", 0.4962, 0.4948, 0.9995], ["Ga", 0.6619, 0.8275, 0.0025], ["Ga", 0.4982, 0.9983, 0.0019], ["Ga", 0.6716, 0.3309, 0.9979], ["Ga", 0.8295, 0.6631, 0.0033], ["Ga", 0.8304, 0.1614, 0.0007], ["N", 0.164, 0.6668, 0.0125], ["N", 0.3299, 0.9971, 0.0135], ["N", 0.1643, 0.1648, 0.0137], ["N", 0.3315, 0.4965, 0.0141], ["N", 0.4952, 0.8292, 0.0136], ["N", 0.5041, 0.3301, 0.0124], ["N", 0.6607, 0.6601, 0.0142], ["N", 0.829, 0.9962, 0.0148], ["N", 0.6672, 0.166, 0.014], ["N", 0.8349, 0.4968, 0.0127], ["N", 0.9967, 0.8314, 0.0148], ["N", 0.9978, 0.3321, 0.012], ["Ga", 0.1659, 0.6665, 0.0537], ["Ga", 0.3324, 0.9996, 0.0544], ["Ga", 0.1666, 0.167, 0.0544], ["Ga", 0.3333, 0.4995, 0.0544], ["Ga", 0.4988, 0.8325, 0.0546], ["Ga", 0.5014, 0.3331, 0.0536], ["Ga", 0.6652, 0.6652, 0.0549], ["Ga", 0.8331, 1.0, 0.0551], ["Ga", 0.6672, 0.1675, 0.0545], ["Ga", 0.8337, 0.4983, 0.054], ["Ga", 0.0003, 0.8335, 0.0551], ["Ga", 0.0001, 0.3337, 0.0537], ["N", 0.0, 0.5, 0.0678], ["N", 0.1667, 0.8333, 0.0678], ["N", 0.0, 0.0, 0.0678], ["N", 0.1667, 0.3333, 0.0678], ["N", 0.3333, 0.6667, 0.0678], ["N", 0.3333, 0.1667, 0.0678], ["N", 0.5, 0.5, 0.0678], ["N", 0.6667, 0.8333, 0.0678], ["N", 0.5, 0.0, 0.0678], ["N", 0.6667, 0.3333, 0.0678], ["N", 0.8333, 0.6667, 0.0678], ["N", 0.8333, 0.1667, 0.0678], ["Ga", 0.0, 0.5, 0.1089], ["Ga", 0.1667, 0.8333, 0.1089], ["Ga", 0.0, 0.0, 0.1089], ["Ga", 0.1667, 0.3333, 0.1089], ["Ga", 0.3333, 0.6667, 0.1089], ["Ga", 0.3333, 0.1667, 0.1089], ["Ga", 0.5, 0.5, 0.1089], ["Ga", 0.6667, 0.8333, 0.1089], ["Ga", 0.5, 0.0, 0.1089], ["Ga", 0.6667, 0.3333, 0.1089], ["Ga", 0.8333, 0.6667, 0.1089], ["Ga", 0.8333, 0.1667, 0.1089], ["N", 0.1667, 0.6667, 0.1223], ["N", 0.3333, 1.0, 0.1223], ["N", 0.1667, 0.1667, 0.1223], ["N", 0.3333, 0.5, 0.1223], ["N", 0.5, 0.8333, 0.1223], ["N", 0.5, 0.3333, 0.1223], ["N", 0.6667, 0.6667, 0.1223], ["N", 0.8333, 1.0, 0.1223], ["N", 0.6667, 0.1667, 0.1223], ["N", 0.8333, 0.5, 0.1223], ["N", 0.0, 0.8333, 0.1223], ["N", 1.0, 0.3333, 0.1223], ["Ga", 0.1667, 0.6667, 0.1633], ["Ga", 0.3333, 1.0, 0.1633], ["Ga", 0.1667, 0.1667, 0.1633], ["Ga", 0.3333, 0.5, 0.1633], ["Ga", 0.5, 0.8333, 0.1633], ["Ga", 0.5, 0.3333, 0.1633], ["Ga", 0.6667, 0.6667, 0.1633], ["Ga", 0.8333, 1.0, 0.1633], ["Ga", 0.6667, 0.1667, 0.1633], ["Ga", 0.8333, 0.5, 0.1633], ["Ga", 0.0, 0.8333, 0.1633], ["Ga", 1.0, 0.3333, 0.1633], ["N", 0.0, 0.5, 0.1767], ["N", 0.1667, 0.8333, 0.1767], ["N", 0.0, 0.0, 0.1767], ["N", 0.1667, 0.3333, 0.1767], ["N", 0.3333, 0.6667, 0.1767], ["N", 0.3333, 0.1667, 0.1767], ["N", 0.5, 0.5, 0.1767], ["N", 0.6667, 0.8333, 0.1767], ["N", 0.5, 0.0, 0.1767], ["N", 0.6667, 0.3333, 0.1767], ["N", 0.8333, 0.6667, 0.1767], ["N", 0.8333, 0.1667, 0.1767], ["Ga", 0.0, 0.5, 0.2177], ["Ga", 0.1667, 0.8333, 0.2177], ["Ga", 0.0, 0.0, 0.2177], ["Ga", 0.1667, 0.3333, 0.2177], ["Ga", 0.3333, 0.6667, 0.2177], ["Ga", 0.3333, 0.1667, 0.2177], ["Ga", 0.5, 0.5, 0.2177], ["Ga", 0.6667, 0.8333, 0.2177], ["Ga", 0.5, 0.0, 0.2177], ["Ga", 0.6667, 0.3333, 0.2177], ["Ga", 0.8333, 0.6667, 0.2177], ["Ga", 0.8333, 0.1667, 0.2177], ["N", 0.1667, 0.6667, 0.2312], ["N", 0.3333, 1.0, 0.2312], ["N", 0.1667, 0.1667, 0.2312], ["N", 0.3333, 0.5, 0.2312], ["N", 0.5, 0.8333, 0.2312], ["N", 0.5, 0.3333, 0.2312], ["N", 0.6667, 0.6667, 0.2312], ["N", 0.8333, 1.0, 0.2312], ["N", 0.6667, 0.1667, 0.2312], ["N", 0.8333, 0.5, 0.2312], ["N", 0.0, 0.8333, 0.2312], ["N", 1.0, 0.3333, 0.2312], ["H", 0.3333, 1.0, 0.2525], ["H", 0.1667, 0.1667, 0.2525], ["H", 0.3333, 0.5, 0.2525], ["H", 0.5, 0.8333, 0.2525], ["H", 0.6667, 0.6667, 0.2525], ["H", 0.6667, 0.1667, 0.2525], ["H", 0.8333, 0.5, 0.2525], ["H", 0.0, 0.8333, 0.2525], ["H", 1.0, 0.3333, 0.2525], ["O", 0.0317, 0.4936, 0.9046], ["Ta", 0.9622, 0.8021, 0.943], ["O", 0.5202, 0.1566, 0.9129], ["O", 0.8749, 0.8935, 0.7324], ["Ta", 0.3164, 0.3176, 0.942], ["O", 0.7191, 0.3256, 0.9592], ["O", 0.3106, 0.4676, 0.8542], ["Ca", 0.117, 0.6117, 0.7635], ["O", 0.3452, 0.6898, 0.6255], ["O", 0.6623, 0.822, 0.6275], ["O", 0.5793, 0.1207, 0.6751], ["O", 0.7193, 0.9828, 0.8382], ["Ca", 0.0666, 0.9705, 0.7629], ["O", 0.2599, 0.012, 0.7919], ["Ta", 0.873, 0.4575, 0.9265], ["O", 0.4625, 0.0084, 0.8286], ["O", 0.6061, 0.9133, 0.7207], ["Ta", 0.2772, 0.8846, 0.8129], ["O", 0.6813, 0.2314, 0.8023], ["O", 0.3793, 0.5493, 0.668], ["O", 0.9266, 0.8979, 0.848], ["O", 0.66, 0.8163, 0.9635], ["Ta", 0.7114, 0.3576, 0.7654], ["Ta", 0.6713, 0.1293, 0.8332], ["O", 0.9569, 0.9709, 0.9638], ["O", 0.0954, 0.3953, 0.6825], ["Ta", 0.7889, 0.9522, 0.9413], ["Ca", 0.4931, 0.808, 0.7631], ["O", 0.8271, 0.1803, 0.6263], ["O", 0.6632, 0.3431, 0.6257], ["O", 0.097, 0.1695, 0.7443], ["Ca", 0.1181, 0.7104, 0.8843], ["O", 0.3004, 0.7236, 0.7306], ["O", 0.3147, 0.1745, 0.9624], ["O", 0.5305, 0.2064, 0.7596], ["O", 0.8267, 0.6751, 0.6272], ["Ta", 0.927, 0.3775, 0.7052], ["O", 0.8636, 0.8688, 0.9176], ["O", 0.6218, 0.4342, 0.7955], ["O", 0.0386, 0.7942, 0.6847], ["O", 0.0546, 0.5083, 0.6266], ["Ca", 0.0009, 0.2602, 0.7764], ["O", 0.8285, 0.6612, 0.9643], ["O", 0.8867, 0.232, 0.8336], ["O", 0.8992, 0.4249, 0.7789], ["O", 0.3291, 0.1582, 0.6296], ["O", 0.058, 0.3849, 0.7355], ["Ca", 0.475, 0.6467, 0.7084], ["Ca", 0.4395, 0.2236, 0.8063], ["O", 0.1944, 0.3657, 0.6289], ["Ca", 0.9953, 0.1874, 0.6536], ["O", 0.8247, 0.738, 0.7994], ["Ca", 0.9911, 0.6394, 0.6505], ["Ta", 0.202, 0.5501, 0.9302], ["O", 0.3191, 0.9544, 0.6964], ["O", 0.3054, 0.631, 0.9626], ["O", 0.5452, 0.0428, 0.6231], ["Ta", 0.2232, 0.5404, 0.6501], ["Ta", 0.6597, 0.6108, 0.7801], ["O", 0.4653, 0.4626, 0.9619], ["Ta", 0.6857, 0.2075, 0.644], ["Ca", 0.1461, 0.9937, 0.6562], ["O", 0.3387, 0.423, 0.7223], ["Ta", 0.1595, 0.2972, 0.7144], ["O", 0.7363, 0.5364, 0.7508], ["Ca", 0.5298, 0.0908, 0.719], ["Ca", 0.9517, 0.454, 0.8237], ["O", 0.069, 0.7302, 0.8016], ["Ta", 0.265, 0.301, 0.8795], ["Ta", 0.3179, 0.4762, 0.8151], ["O", 0.4041, 0.2649, 0.8604], ["O", 0.5256, 0.5112, 0.6258], ["O", 0.0964, 0.7998, 0.741], ["O", 0.998, 0.0191, 0.6292], ["O", 0.2069, 0.6778, 0.6735], ["O", 0.3265, 0.7721, 0.7931], ["O", 0.9097, 0.6084, 0.8503], ["O", 0.1967, 0.1802, 0.9101], ["O", 0.893, 0.1594, 0.7024], ["Ta", 0.1816, 0.7786, 0.708], ["O", 0.9625, 0.6761, 0.9166], ["O", 0.1279, 0.8496, 0.9621], ["Ta", 0.9269, 0.0688, 0.8375], ["O", 0.4486, 0.3698, 0.9076], ["O", 0.8075, 0.1211, 0.962], ["O", 0.2938, 0.3124, 0.8034], ["O", 0.6785, 0.6672, 0.6814], ["O", 0.6754, 0.996, 0.918], ["O", 0.2802, 0.7084, 0.9103], ["Ta", 0.5565, 0.3009, 0.8887], ["Ta", 0.9636, 0.7643, 0.8297], ["O", 0.7887, 0.0726, 0.7631], ["O", 0.7598, 0.3009, 0.7293], ["O", 0.1575, 0.4766, 0.8022], ["O", 0.1689, 0.8353, 0.6283], ["O", 0.6498, 0.2402, 0.8604], ["O", 0.5021, 0.6075, 0.8019], ["O", 0.1609, 0.8568, 0.8466], ["O", 0.0931, 0.1915, 0.8595], ["O", 0.5187, 0.0298, 0.9643], ["O", 0.0143, 0.506, 0.9575], ["Ca", 0.859, 0.6981, 0.7149], ["O", 0.722, 0.4511, 0.9025], ["Ta", 0.6513, 0.1359, 0.9377], ["Ta", 0.6689, 0.6721, 0.6427], ["Ta", 0.7994, 0.0095, 0.7285], ["O", 0.986, 0.5638, 0.7114], ["O", 0.5995, 0.684, 0.7515], ["O", 0.172, 0.3345, 0.9608], ["O", 0.8115, 0.2755, 0.9152], ["Ca", 0.3772, 0.8949, 0.6509], ["O", 0.2617, 0.4365, 0.9103], ["Ca", 0.3635, 0.3377, 0.6545], ["O", 0.172, 0.1931, 0.6834], ["O", 0.8352, 0.3533, 0.6701], ["O", 0.9883, 0.073, 0.8026]]}, "structure_after_r2scan": {"lattice_angstrom": [[9.567, 5.524, 0.0], [-9.567, 5.524, 0.0], [0.0, 0.0, 47.713]], "sites_fractional": [["Ga", 0.0105, 0.5019, 0.5885], ["Ga", 0.1699, 0.837, 0.5898], ["Ga", 0.0021, 0.0051, 0.5912], ["Ga", 0.1719, 0.3367, 0.5894], ["Ga", 0.3369, 0.6738, 0.5866], ["Ga", 0.3335, 0.1647, 0.5913], ["Ga", 0.5016, 0.5003, 0.5857], ["Ga", 0.6683, 0.8386, 0.5876], ["Ga", 0.5063, 0.0082, 0.5852], ["Ga", 0.6679, 0.339, 0.5866], ["Ga", 0.8383, 0.6725, 0.5867], ["Ga", 0.8349, 0.1691, 0.5868], ["N", 0.1693, 0.6712, 0.5741], ["N", 0.3352, 0.0023, 0.5747], ["N", 0.1697, 0.1701, 0.5758], ["N", 0.3362, 0.5044, 0.5747], ["N", 0.5043, 0.8384, 0.5739], ["N", 0.4988, 0.3326, 0.5744], ["N", 0.6695, 0.6703, 0.5743], ["N", 0.8349, 0.0021, 0.575], ["N", 0.6734, 0.1759, 0.5729], ["N", 0.841, 0.505, 0.5757], ["N", 0.0035, 0.8395, 0.5754], ["N", 0.0048, 0.3341, 0.5748], ["Ga", 0.1667, 0.6679, 0.5337], ["Ga", 0.3325, 0.0004, 0.5341], ["Ga", 0.1672, 0.167, 0.5349], ["Ga", 0.3327, 0.4999, 0.5337], ["Ga", 0.5006, 0.8338, 0.5332], ["Ga", 0.4986, 0.3316, 0.5337], ["Ga", 0.6672, 0.6675, 0.5334], ["Ga", 0.8344, 0.0003, 0.534], ["Ga", 0.6679, 0.168, 0.5328], ["Ga", 0.835, 0.5007, 0.534], ["Ga", 0.0015, 0.8354, 0.5344], ["Ga", 0.0012, 0.3336, 0.5339], ["N", 0.0, 0.5, 0.5202], ["N", 0.1667, 0.8333, 0.5202], ["N", 0.0, 0.0, 0.5202], ["N", 0.1667, 0.3333, 0.5202], ["N", 0.3333, 0.6667, 0.5202], ["N", 0.3333, 0.1667, 0.5202], ["N", 0.5, 0.5, 0.5202], ["N", 0.6667, 0.8333, 0.5202], ["N", 0.5, 0.0, 0.5202], ["N", 0.6667, 0.3333, 0.5202], ["N", 0.8333, 0.6667, 0.5202], ["N", 0.8333, 0.1667, 0.5202], ["Ga", 0.0, 0.5, 0.4792], ["Ga", 0.1667, 0.8333, 0.4792], ["Ga", 0.0, 0.0, 0.4792], ["Ga", 0.1667, 0.3333, 0.4792], ["Ga", 0.3333, 0.6667, 0.4792], ["Ga", 0.3333, 0.1667, 0.4792], ["Ga", 0.5, 0.5, 0.4792], ["Ga", 0.6667, 0.8333, 0.4792], ["Ga", 0.5, 0.0, 0.4792], ["Ga", 0.6667, 0.3333, 0.4792], ["Ga", 0.8333, 0.6667, 0.4792], ["Ga", 0.8333, 0.1667, 0.4792], ["N", 0.1667, 0.6667, 0.4658], ["N", 0.3333, 1.0, 0.4658], ["N", 0.1667, 0.1667, 0.4658], ["N", 0.3333, 0.5, 0.4658], ["N", 0.5, 0.8333, 0.4658], ["N", 0.5, 0.3333, 0.4658], ["N", 0.6667, 0.6667, 0.4658], ["N", 0.8333, 1.0, 0.4658], ["N", 0.6667, 0.1667, 0.4658], ["N", 0.8333, 0.5, 0.4658], ["N", 0.0, 0.8333, 0.4658], ["N", 1.0, 0.3333, 0.4658], ["Ga", 0.1667, 0.6667, 0.4248], ["Ga", 0.3333, 1.0, 0.4248], ["Ga", 0.1667, 0.1667, 0.4248], ["Ga", 0.3333, 0.5, 0.4248], ["Ga", 0.5, 0.8333, 0.4248], ["Ga", 0.5, 0.3333, 0.4248], ["Ga", 0.6667, 0.6667, 0.4248], ["Ga", 0.8333, 1.0, 0.4248], ["Ga", 0.6667, 0.1667, 0.4248], ["Ga", 0.8333, 0.5, 0.4248], ["Ga", 0.0, 0.8333, 0.4248], ["Ga", 1.0, 0.3333, 0.4248], ["N", 0.0, 0.5, 0.4113], ["N", 0.1667, 0.8333, 0.4113], ["N", 0.0, 0.0, 0.4113], ["N", 0.1667, 0.3333, 0.4113], ["N", 0.3333, 0.6667, 0.4113], ["N", 0.3333, 0.1667, 0.4113], ["N", 0.5, 0.5, 0.4113], ["N", 0.6667, 0.8333, 0.4113], ["N", 0.5, 0.0, 0.4113], ["N", 0.6667, 0.3333, 0.4113], ["N", 0.8333, 0.6667, 0.4113], ["N", 0.8333, 0.1667, 0.4113], ["Ga", 0.0, 0.5, 0.3703], ["Ga", 0.1667, 0.8333, 0.3703], ["Ga", 0.0, 0.0, 0.3703], ["Ga", 0.1667, 0.3333, 0.3703], ["Ga", 0.3333, 0.6667, 0.3703], ["Ga", 0.3333, 0.1667, 0.3703], ["Ga", 0.5, 0.5, 0.3703], ["Ga", 0.6667, 0.8333, 0.3703], ["Ga", 0.5, 0.0, 0.3703], ["Ga", 0.6667, 0.3333, 0.3703], ["Ga", 0.8333, 0.6667, 0.3703], ["Ga", 0.8333, 0.1667, 0.3703], ["N", 0.1667, 0.6667, 0.3569], ["N", 0.3333, 1.0, 0.3569], ["N", 0.1667, 0.1667, 0.3569], ["N", 0.3333, 0.5, 0.3569], ["N", 0.5, 0.8333, 0.3569], ["N", 0.5, 0.3333, 0.3569], ["N", 0.6667, 0.6667, 0.3569], ["N", 0.8333, 1.0, 0.3569], ["N", 0.6667, 0.1667, 0.3569], ["N", 0.8333, 0.5, 0.3569], ["N", 0.0, 0.8333, 0.3569], ["N", 1.0, 0.3333, 0.3569], ["H", 0.3333, 1.0, 0.3355], ["H", 0.1667, 0.1667, 0.3355], ["H", 0.3333, 0.5, 0.3355], ["H", 0.5, 0.8333, 0.3355], ["H", 0.6667, 0.6667, 0.3355], ["H", 0.6667, 0.1667, 0.3355], ["H", 0.8333, 0.5, 0.3355], ["H", 0.0, 0.8333, 0.3355], ["H", 1.0, 0.3333, 0.3355], ["Ga", 0.0013, 0.4997, 0.9976], ["Ga", 0.1616, 0.8332, 0.9994], ["Ga", 0.9955, 0.997, 0.0018], ["Ga", 0.1651, 0.3316, 0.9997], ["Ga", 0.329, 0.6609, 0.9998], ["Ga", 0.3311, 0.1635, 0.0001], ["Ga", 0.4948, 0.4937, 0.999], ["Ga", 0.6608, 0.8266, 0.0023], ["Ga", 0.4971, 0.9978, 0.0017], ["Ga", 0.671, 0.3302, 0.9979], ["Ga", 0.8286, 0.6619, 0.003], ["Ga", 0.83, 0.1606, 0.0005], ["N", 0.1634, 0.6665, 0.0125], ["N", 0.329, 0.9967, 0.0133], ["N", 0.1635, 0.1641, 0.0136], ["N", 0.3311, 0.4962, 0.014], ["N", 0.4945, 0.8288, 0.0135], ["N", 0.5035, 0.3296, 0.0122], ["N", 0.66, 0.6592, 0.0139], ["N", 0.828, 0.9954, 0.0147], ["N", 0.6668, 0.1654, 0.0139], ["N", 0.8344, 0.496, 0.0128], ["N", 0.9957, 0.8305, 0.0147], ["N", 0.9972, 0.3314, 0.012], ["Ga", 0.1659, 0.6666, 0.0537], ["Ga", 0.3322, 0.9996, 0.0543], ["Ga", 0.1665, 0.1669, 0.0544], ["Ga", 0.3333, 0.4995, 0.0543], ["Ga", 0.4987, 0.8324, 0.0545], ["Ga", 0.5012, 0.3331, 0.0536], ["Ga", 0.6651, 0.6651, 0.0548], ["Ga", 0.8329, 0.9999, 0.0551], ["Ga", 0.6671, 0.1674, 0.0544], ["Ga", 0.8337, 0.4983, 0.054], ["Ga", 0.0001, 0.8334, 0.055], ["Ga", 1.0, 0.3336, 0.0537], ["N", 0.0, 0.5, 0.0678], ["N", 0.1667, 0.8333, 0.0678], ["N", 0.0, 0.0, 0.0678], ["N", 0.1667, 0.3333, 0.0678], ["N", 0.3333, 0.6667, 0.0678], ["N", 0.3333, 0.1667, 0.0678], ["N", 0.5, 0.5, 0.0678], ["N", 0.6667, 0.8333, 0.0678], ["N", 0.5, 0.0, 0.0678], ["N", 0.6667, 0.3333, 0.0678], ["N", 0.8333, 0.6667, 0.0678], ["N", 0.8333, 0.1667, 0.0678], ["Ga", 0.0, 0.5, 0.1089], ["Ga", 0.1667, 0.8333, 0.1089], ["Ga", 0.0, 0.0, 0.1089], ["Ga", 0.1667, 0.3333, 0.1089], ["Ga", 0.3333, 0.6667, 0.1089], ["Ga", 0.3333, 0.1667, 0.1089], ["Ga", 0.5, 0.5, 0.1089], ["Ga", 0.6667, 0.8333, 0.1089], ["Ga", 0.5, 0.0, 0.1089], ["Ga", 0.6667, 0.3333, 0.1089], ["Ga", 0.8333, 0.6667, 0.1089], ["Ga", 0.8333, 0.1667, 0.1089], ["N", 0.1667, 0.6667, 0.1223], ["N", 0.3333, 1.0, 0.1223], ["N", 0.1667, 0.1667, 0.1223], ["N", 0.3333, 0.5, 0.1223], ["N", 0.5, 0.8333, 0.1223], ["N", 0.5, 0.3333, 0.1223], ["N", 0.6667, 0.6667, 0.1223], ["N", 0.8333, 1.0, 0.1223], ["N", 0.6667, 0.1667, 0.1223], ["N", 0.8333, 0.5, 0.1223], ["N", 0.0, 0.8333, 0.1223], ["N", 1.0, 0.3333, 0.1223], ["Ga", 0.1667, 0.6667, 0.1633], ["Ga", 0.3333, 1.0, 0.1633], ["Ga", 0.1667, 0.1667, 0.1633], ["Ga", 0.3333, 0.5, 0.1633], ["Ga", 0.5, 0.8333, 0.1633], ["Ga", 0.5, 0.3333, 0.1633], ["Ga", 0.6667, 0.6667, 0.1633], ["Ga", 0.8333, 1.0, 0.1633], ["Ga", 0.6667, 0.1667, 0.1633], ["Ga", 0.8333, 0.5, 0.1633], ["Ga", 0.0, 0.8333, 0.1633], ["Ga", 1.0, 0.3333, 0.1633], ["N", 0.0, 0.5, 0.1767], ["N", 0.1667, 0.8333, 0.1767], ["N", 0.0, 0.0, 0.1767], ["N", 0.1667, 0.3333, 0.1767], ["N", 0.3333, 0.6667, 0.1767], ["N", 0.3333, 0.1667, 0.1767], ["N", 0.5, 0.5, 0.1767], ["N", 0.6667, 0.8333, 0.1767], ["N", 0.5, 0.0, 0.1767], ["N", 0.6667, 0.3333, 0.1767], ["N", 0.8333, 0.6667, 0.1767], ["N", 0.8333, 0.1667, 0.1767], ["Ga", 0.0, 0.5, 0.2177], ["Ga", 0.1667, 0.8333, 0.2177], ["Ga", 0.0, 0.0, 0.2177], ["Ga", 0.1667, 0.3333, 0.2177], ["Ga", 0.3333, 0.6667, 0.2177], ["Ga", 0.3333, 0.1667, 0.2177], ["Ga", 0.5, 0.5, 0.2177], ["Ga", 0.6667, 0.8333, 0.2177], ["Ga", 0.5, 0.0, 0.2177], ["Ga", 0.6667, 0.3333, 0.2177], ["Ga", 0.8333, 0.6667, 0.2177], ["Ga", 0.8333, 0.1667, 0.2177], ["N", 0.1667, 0.6667, 0.2312], ["N", 0.3333, 1.0, 0.2312], ["N", 0.1667, 0.1667, 0.2312], ["N", 0.3333, 0.5, 0.2312], ["N", 0.5, 0.8333, 0.2312], ["N", 0.5, 0.3333, 0.2312], ["N", 0.6667, 0.6667, 0.2312], ["N", 0.8333, 1.0, 0.2312], ["N", 0.6667, 0.1667, 0.2312], ["N", 0.8333, 0.5, 0.2312], ["N", 0.0, 0.8333, 0.2312], ["N", 1.0, 0.3333, 0.2312], ["H", 0.3333, 1.0, 0.2525], ["H", 0.1667, 0.1667, 0.2525], ["H", 0.3333, 0.5, 0.2525], ["H", 0.5, 0.8333, 0.2525], ["H", 0.6667, 0.6667, 0.2525], ["H", 0.6667, 0.1667, 0.2525], ["H", 0.8333, 0.5, 0.2525], ["H", 0.0, 0.8333, 0.2525], ["H", 1.0, 0.3333, 0.2525], ["O", 0.0287, 0.4921, 0.905], ["Ta", 0.9584, 0.799, 0.943], ["O", 0.5159, 0.152, 0.9131], ["O", 0.872, 0.8913, 0.7316], ["Ta", 0.313, 0.3146, 0.9418], ["O", 0.7167, 0.3242, 0.959], ["O", 0.309, 0.4612, 0.8541], ["Ca", 0.1071, 0.6067, 0.763], ["O", 0.3399, 0.6873, 0.6251], ["O", 0.6589, 0.817, 0.6271], ["O", 0.575, 0.1085, 0.6748], ["O", 0.7128, 0.9762, 0.8379], ["Ca", 0.0623, 0.9667, 0.7624], ["O", 0.2518, 0.0025, 0.7911], ["Ta", 0.8682, 0.4552, 0.927], ["O", 0.456, 0.0007, 0.8273], ["O", 0.5997, 0.9041, 0.7199], ["Ta", 0.2696, 0.8763, 0.8125], ["O", 0.672, 0.2244, 0.8021], ["O", 0.3803, 0.5503, 0.6667], ["O", 0.9225, 0.892, 0.848], ["O", 0.6557, 0.8136, 0.9633], ["Ta", 0.7049, 0.3509, 0.7652], ["Ta", 0.6651, 0.1232, 0.833], ["O", 0.9537, 0.9671, 0.9638], ["O", 0.0946, 0.3939, 0.6824], ["Ta", 0.7859, 0.95, 0.9414], ["Ca", 0.4816, 0.7929, 0.7628], ["O", 0.8229, 0.1743, 0.6258], ["O", 0.6616, 0.3371, 0.6257], ["O", 0.0985, 0.1678, 0.7442], ["Ca", 0.1177, 0.7095, 0.8847], ["O", 0.2926, 0.7203, 0.7305], ["O", 0.314, 0.1723, 0.962], ["O", 0.5242, 0.1994, 0.7588], ["O", 0.8218, 0.6711, 0.6269], ["Ta", 0.9226, 0.3721, 0.7052], ["O", 0.8604, 0.8662, 0.9177], ["O", 0.6105, 0.4257, 0.7943], ["O", 0.0344, 0.7913, 0.6843], ["O", 0.0523, 0.5069, 0.6264], ["Ca", 0.9958, 0.2534, 0.7764], ["O", 0.825, 0.6558, 0.964], ["O", 0.8791, 0.2251, 0.8326], ["O", 0.892, 0.4156, 0.7786], ["O", 0.3264, 0.1572, 0.6292], ["O", 0.0533, 0.3793, 0.7353], ["Ca", 0.4783, 0.6446, 0.7071], ["Ca", 0.4319, 0.2134, 0.8049], ["O", 0.1911, 0.3638, 0.6287], ["Ca", 0.9913, 0.1848, 0.6537], ["O", 0.8164, 0.7285, 0.7997], ["Ca", 0.9887, 0.639, 0.65], ["Ta", 0.1979, 0.5464, 0.9304], ["O", 0.3122, 0.9511, 0.6961], ["O", 0.3032, 0.6284, 0.9626], ["O", 0.5402, 0.0371, 0.6226], ["Ta", 0.2197, 0.5384, 0.6498], ["Ta", 0.6536, 0.6042, 0.7795], ["O", 0.4625, 0.4611, 0.9614], ["Ta", 0.6811, 0.199, 0.6438], ["Ca", 0.1436, 0.992, 0.6561], ["O", 0.3385, 0.4216, 0.7215], ["Ta", 0.1585, 0.2957, 0.7144], ["O", 0.7329, 0.5309, 0.7506], ["Ca", 0.5218, 0.0827, 0.7187], ["Ca", 0.948, 0.4488, 0.8234], ["O", 0.0602, 0.7228, 0.8013], ["Ta", 0.2599, 0.2944, 0.8794], ["Ta", 0.3128, 0.47, 0.815], ["O", 0.3961, 0.2545, 0.8608], ["O", 0.5232, 0.506, 0.6251], ["O", 0.0868, 0.7931, 0.7404], ["O", 0.9965, 0.0183, 0.6288], ["O", 0.2032, 0.6759, 0.6733], ["O", 0.316, 0.7622, 0.7926], ["O", 0.9006, 0.5988, 0.8499], ["O", 0.1917, 0.1754, 0.9103], ["O", 0.8885, 0.1536, 0.7022], ["Ta", 0.1759, 0.7748, 0.7077], ["O", 0.9589, 0.6734, 0.9164], ["O", 0.1247, 0.8455, 0.9619], ["Ta", 0.92, 0.0614, 0.8374], ["O", 0.4433, 0.3658, 0.9072], ["O", 0.8072, 0.1202, 0.9618], ["O", 0.2894, 0.3071, 0.803], ["O", 0.6759, 0.6625, 0.6812], ["O", 0.673, 0.9943, 0.9179], ["O", 0.2782, 0.7036, 0.9101], ["Ta", 0.5518, 0.296, 0.8887], ["Ta", 0.9556, 0.7558, 0.8298], ["O", 0.7845, 0.0697, 0.7622], ["O", 0.7549, 0.2982, 0.7289], ["O", 0.1509, 0.4681, 0.8024], ["O", 0.1666, 0.8341, 0.6279], ["O", 0.642, 0.2319, 0.8605], ["O", 0.4932, 0.6024, 0.8003], ["O", 0.1546, 0.8476, 0.8464], ["O", 0.0873, 0.1864, 0.8591], ["O", 0.5166, 0.0264, 0.964], ["O", 0.0119, 0.5039, 0.9577], ["Ca", 0.8549, 0.6944, 0.7147], ["O", 0.7173, 0.4464, 0.9026], ["Ta", 0.6489, 0.1334, 0.9375], ["Ta", 0.6635, 0.6665, 0.6425], ["Ta", 0.7924, 0.0032, 0.728], ["O", 0.9816, 0.5591, 0.7104], ["O", 0.5989, 0.6794, 0.7505], ["O", 0.1687, 0.331, 0.9608], ["O", 0.8097, 0.2741, 0.9152], ["Ca", 0.3743, 0.8916, 0.6511], ["O", 0.256, 0.4315, 0.9105], ["Ca", 0.3597, 0.3355, 0.6542], ["O", 0.1696, 0.1922, 0.6832], ["O", 0.8315, 0.3416, 0.6699], ["O", 0.9812, 0.0656, 0.8025]]}, "definitions": "The barrier for holes is the channel's valence edge less the insulator's, and that for electrons is the insulator's conduction edge less the channel's. By our own rule, the glass's valence edge passes over one filled level for every 20 anions, which in oxides usually puts it 0.2 to 0.7 eV under the highest, and with nitrogen can put it further. Its conduction edge passes over up to as many empty levels that are spread over fewer than ten atoms.", "run_times": ["r²SCAN and HSE06 on the channel's crystal (4 atoms): 11 s on 16 vCPUs (Intel Xeon).", "melt, quench and vibrations of the glass with PET-MAD, 6 runs (107 atoms): 1,321 to 2,047 s each on 4 vCPUs (AMD EPYC).", "r²SCAN relaxation of the glass in the DFT code, 6 runs (107 atoms): 217 to 996 s each on 16 vCPUs (AMD EPYC, Intel Xeon).", "levels of the glass in the DFT code, once with HSE06 and twice with dielectric-dependent PBE0, 6 runs (107 atoms): 280 to 1,540 s each on 16 vCPUs (AMD EPYC, Intel Xeon).", "melt and quench of the insulator on the channel with PET-MAD, 10 runs (284 atoms): 825 to 2,512 s each on 16 vCPUs (AMD EPYC, Intel Xeon).", "r²SCAN relaxation of the stack in the DFT code, 10 runs (374 atoms): 382 to 1,075 s each on 16 vCPUs (AMD EPYC, Intel Xeon)."]}